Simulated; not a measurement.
{"formula": "Tl2PdCl6", "space_group": "Fm-3m", "property": "spin–orbit splittings at the band edges", "method": {"name": "r²SCAN with spin–orbit coupling", "program": "dft", "known_error": "In our tests on 11 semiconductors with no atom heavier than tellurium, r²SCAN's split-off energies were typically 5% under the measured ones (in Carrier and Wei, arXiv:cond-mat/0403409), while its gaps are usually too narrow, and its spin splittings have had only one test against measurement (Sakano et al., arXiv:1205.3005)."}, "notes": ["The bands, and so the gap, were made self-consistent with spin–orbit coupling, with no atom moved.", "The crystal has an inversion, which with time reversal keeps every level twofold, so no band's spins are split.", "Coordinates of k are in the reciprocal axes of the conventional cell."], "caution": "The crystal's structure or ground state is in some doubt; see the notes after the results.", "structure": {"cell": {"a": 9.669}, "sites": [["Tl", "8c", 0.25, 0.25, 0.25], ["Pd", "4a", 0, 0, 0], ["Cl", "24e", 0.2403, 0, 0]], "relaxed_in": "r²SCAN+rVV10", "starting_structure": "a calculated one, made by putting other elements into a structure from the Materials Project or the Crystallography Open Database and relaxing it with the learned potential PET-OMat"}, "values": {"r²SCAN_gap_without_the_coupling_eV": 1.03, "r²SCAN_gap_with_the_coupling_eV": 1.02, "valence_top_at": "near k = (1, 0.42, 0)", "conduction_bottom_at": "X", "valence_spin_splitting_meV": 0, "valence_spin_splitting_coefficient_α_eV_Å": 0, "conduction_spin_splitting_meV": 0, "conduction_spin_splitting_coefficient_α_eV_Å": 0}, "ground_state": {"method": "r²SCAN+rVV10", "program": "dft", "energy_above_hull_meV_per_atom": 0, "magnetic_order": "none"}, "notes_on_the_results": {"notes": ["Without the coupling, neither edge is a threefold level that lies clear of the other bands, so no split-off energy is given.", "The remaining notes are on the crystal's structure and ground state.", "In our tests on compounds of Rh, Ir, Pd, Pt or Au with oxygen or a halogen, so narrow a gap in r²SCAN+rVV10 was typically 45 to 65% narrower than HSE06's, which may itself be too wide."]}, "run_times": {"this_property": ["r²SCAN single point, 2 runs (9 atoms): 7 s (4×4×4 k-mesh) and 9 s (6×6×6 k-mesh) on 4 vCPUs (Intel Xeon).", "r²SCAN single point with band energies, 2 runs (9 atoms, 4×4×4 k-mesh): 7 s (bands at 21 k-points) and 8 s (bands at 14 k-points) on 4 vCPUs (Intel Xeon).", "r²SCAN+SOC single point with band energies (9 atoms, 4×4×4 k-mesh, with a search for the band edges over many further k-points): 7 s on 16 vCPUs (Intel Xeon).", "Together these used 3.9 vCPU-minutes."]}}